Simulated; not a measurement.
{"formula": "Ni3Rh4Ir2", "space_group": "C2/m", "property": "Mössbauer parameters", "of": {"nucleus": "193Ir"}, "method": {"name": "r²SCAN", "program": "dft", "known_error": "These runs use the DFT code's usual PAW data, as the ground state did."}, "notes": ["The hyperfine field rests on the calculated magnetic order, leaves out its orbital and dipolar parts, which can be as large, and isn't given as a value. It has hardly been tested at this nucleus, and may be several times off.", "Spin–orbit coupling is left out, which can move the gradients at and beside Ir. In our tests it moved some heavy elements' by next to nothing, and Bi's in Bi₂Se₃ by over half.", "The gradients are those of the magnetic state, whose order, uneven filling of the orbitals or slight distortion can give a site a gradient or an asymmetry that the structure's symmetry forbids.", "The remaining notes are on the crystal's structure and ground state.", "r²SCAN can give a metal moments that are too large, or that the real one lacks, and can choose the wrong order."], "values": {"sites": {"Ir": {"isomer_shift_mm_per_s": 0.72, "quadrupole_splitting_mm_per_s": 0.67, "Vzz_1e21_V_per_m2": 4.22, "asymmetry": 0.45, "Vzz_axis": "at 36° to its shortest bond (to Rh)", "contact_hyperfine_field_T": null}}}, "structure": {"cell": {"a": 8.376, "b": 3.715, "c": 7.908, "beta": 108.89}, "sites": [["Ni", "2a", 0, 0, 0], ["Ni", "4i", 0.3324, 0, 0.4439], ["Rh", "4i", 0.0023, 0, 0.3401], ["Rh", "4i", 0.3355, 0, 0.7766], ["Ir", "4i", 0.3332, 0, 0.1121]], "relaxed_in": "r²SCAN", "starting_structure": "a calculated one from the Alexandria database"}, "ground_state": {"method": "r²SCAN", "program": "dft", "energy_above_hull_meV_per_atom": 36, "magnetic_order": "ferromagnetic"}, "notes_on_the_results": {"notes": ["The parameters are for atoms at rest. Velocities are for the γ ray of 73 keV. The splitting has the sign of eQVzz, for the ground level's tabulated quadrupole moment Q of +751 mb (Stone, IAEA, INDC(NDS)-0833, 2021).", "At Ir the calculation gives a contact hyperfine field of −25.5 T, counted as positive along the crystal's net spin moment.", "By Löwdin's projections in the DFT code, Ir's d orbitals hold 7.89 electrons, and dxy + dx²−y² − (dxz + dyz)/2 − dz² is −0.02, with z along the axis of Vzz. These counts move charge from anions to cations, so they compare only between sites with like neighbours, and to about 0.03 electron. A positive imbalance makes Vzz more positive, but uneven p orbitals, which aren't counted, often outweigh it.", "The isomer shift is against Ir metal, from the density at the nucleus by a straight line that is fitted to the measured shifts of 7 sites. So few sites make the known error itself unsure, and five of them are complex ions, which we calculated in salts of our own choice."]}, "run_times": {"this_property": ["r²SCAN single point with electric field gradients (9 atoms, 3,456 k-points, spin-polarised): 5.0 min on 16 vCPUs (Intel Xeon).", "r²SCAN single point with electric field gradients on a coarser k-mesh as a check (9 atoms, 1,701 k-points, spin-polarised): 1.7 min on 16 vCPUs (Intel Xeon).", "r²SCAN single point (9 atoms, 882 k-points, spin-polarised): 72 s on 16 vCPUs (AMD EPYC).", "Together these used 2.1 vCPU-hours."]}}